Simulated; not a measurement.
{"material": "amorphous Zr₅₈Ta₃₆Ti₆ oxide", "family": "amorphous high-κ oxides", "design": {"base": "Zr", "second": "Ta", "second_percent": 36, "third": "Ti", "third_percent": 6, "fourth": null, "fourth_percent": 0, "nitrogen": 0}, "nominal_atomic_percent": {"O": 68.55, "Ta": 11.32, "Ti": 1.89, "Zr": 18.24}, "method": "One cell of this glass, which learned potentials quenched from the melt and DFT then relaxed. One cell's values scatter about the glass's. Springs kept the hot anions from pairing. So fast a quench leaves more disorder than a real glass has, and the composition may really crystallise or unmix. VASP then calculated the cells in r²SCAN+rVV10 at one k-point, without spin. A learned potential proposes how the ions follow a strain or a field, and directions in which it slides are pinned. That can leave one cell's modulus a fifth too high. The moduli are Voigt's averages, an upper bound. Neighbours are counted within 1.32 times the cation's usual distance to its three nearest anions, and their means are over the cations. The mean bond length averages each kind of bond's median. The formation energy is from the elements' crystals and molecules, with no correction. The electrons' responses are plain r²SCAN's. The spectrum is of independent electrons on a finer mesh, with the empty bands raised by HSE06's shift. Tauc's line is fitted where α is 30,000 to 200,000 per cm, and no gap is given where it ends well below the cells' lowest transitions. The index is at 633 nm, from ε∞ in a finite field, with that spectrum's dispersion.", "check_against_measurements": {"summary": "Against measurements on dense films and bulk glasses of oxides and oxynitrides, this method's mean error, and its root-mean-square error in a change, were: density 1% low and 5% (45 cases); Young's modulus 18% low and 21% (29 cases); index 1% high and 3% (34 cases); dielectric constant κ 3% low and 37% (76 cases); Tauc gap 13% low and 23% (31 cases, and 1 with no value). Over amorphous materials of all sorts, they were 1% high and 2% for 50 bond lengths, and 1% high and 13% for 53 coordination numbers. No formation energy or thermal conductivity was compared.", "properties": {"density": {"bar": "met", "least_change_taken_as_resolved": "12%"}, "Young's modulus": {"bar": "missed, with an error in a change of 21% (23% among films), against a bar of 11% and 64% for predicting no change", "least_change_taken_as_resolved": "26%"}, "refractive index": {"bar": "missed, with an error in a change of 4.1% among films, against a bar of 3.5% and 19% for predicting no change", "least_change_taken_as_resolved": "7%"}, "dielectric constant κ": {"bar": "missed, with an error in a change of 37% (45% among films), against a bar of 15% and 90% for predicting no change", "least_change_taken_as_resolved": "57%"}, "Tauc gap": {"bar": "missed, with an error in a change of 23%, against a bar of 9% and 39% for predicting no change", "least_change_taken_as_resolved": "26%"}, "mean bond length": {"bar": "missed, with an error in a change of 2.7% among films, against a bar of 2% and 22% for predicting no change", "least_change_taken_as_resolved": "4%"}, "mean coordination number": {"bar": "missed, with an error in a change of 13% (15% among films), against a bar of 10% and 69% for predicting no change", "least_change_taken_as_resolved": "17%"}}}, "known_limit": "In the comparison with measurements, five of nine films with much La or Zr had a calculated κ of 1.6 to 1.8 times the measured one, though two of LaLuO₃ had a third too little. So a rise in κ that comes from adding either may not be real.", "atoms_in_the_cell": {"O": 70, "Ta": 12, "Ti": 2, "Zr": 18}, "density_g_per_cm3": 6.089, "youngs_modulus_gpa": 102.799, "mean_coordination": 5.875, "mean_bond_length_angstrom": 2.051, "formation_energy_ev_per_atom": -3.368, "static_dielectric_constant": 18.193, "refractive_index": 2.107, "tauc_gap_ev": 4.971, "bulk_modulus_gpa": 78.141, "shear_modulus_gpa": 40.133, "electronic_dielectric_constant": 4.277, "hse06_gap_between_levels_at_gamma_ev": 4.89, "failures": [], "structure_from_the_learned_potential": {"cubic_cell_side_angstrom": 11.067, "positions_angstrom": {"O": [[9.947, 1.242, 1.176], [7.144, 1.515, 6.383], [8.452, 4.284, 8.317], [2.142, 3.533, 7.208], [9.365, 6.508, 10.143], [8.898, 8.398, 3.844], [6.417, 7.668, 4.501], [1.773, 6.798, 6.385], [8.431, 2.951, 3.059], [7.058, 7.105, 0.754], [1.824, 7.201, 8.983], [5.046, 9.844, 3.542], [2.854, 1.442, 4.139], [10.096, 0.749, 4.353], [0.123, 2.81, 9.311], [4.448, 2.076, 10.296], [8.869, 9.402, 0.307], [6.702, 6.242, 9.314], [0.713, 0.119, 8.974], [10.887, 9.956, 3.058], [7.441, 6.37, 6.364], [2.643, 9.147, 7.751], [10.921, 8.863, 8.742], [9.755, 3.968, 5.582], [4.704, 10.584, 6.214], [2.753, 1.521, 8.521], [0.795, 2.211, 5.363], [4.45, 6.5, 0.24], [9.28, 8.98, 6.925], [4.154, 0.632, 1.348], [0.857, 10.284, 0.338], [7.941, 10.876, 2.368], [3.537, 5.491, 8.725], [2.903, 3.948, 10.485], [3.672, 8.195, 5.545], [2.257, 8.085, 0.319], [9.743, 6.826, 5.743], [7.047, 4.084, 5.634], [6.473, 8.791, 6.65], [6.942, 0.958, 0.003], [9.527, 0.524, 9.912], [6.216, 4.405, 0.439], [2.077, 4.887, 4.485], [4.309, 5.974, 6.312], [0.164, 3.849, 2.798], [7.949, 10.364, 8.573], [5.799, 9.336, 10.882], [1.703, 1.919, 0.909], [5.3, 0.262, 8.499], [4.718, 7.871, 8.793], [4.659, 3.933, 4.615], [0.559, 9.367, 5.699], [4.416, 2.425, 6.603], [7.837, 10.212, 5.194], [2.413, 10.235, 3.265], [10.956, 7.6, 1.486], [5.569, 1.423, 3.931], [4.27, 6.398, 3.581], [5.807, 3.585, 8.672], [9.361, 5.676, 1.939], [10.488, 5.678, 7.824], [10.2, 0.716, 7.08], [1.498, 7.341, 3.383], [0.551, 5.302, 11.062], [6.477, 5.167, 2.974], [8.628, 3.917, 10.823], [2.532, 5.544, 1.602], [4.119, 3.341, 2.025], [3.344, 10.415, 9.757], [2.083, 0.364, 6.484]], "Ta": [[3.42, 7.107, 7.664], [5.908, 2.555, 5.432], [7.009, 4.467, 9.729], [8.984, 5.194, 6.687], [2.677, 6.649, 4.628], [5.787, 7.527, 10.481], [9.843, 10.475, 8.324], [8.109, 8.126, 5.606], [4.129, 0.366, 3.191], [3.466, 10.891, 7.748], [9.048, 10.309, 3.703], [8.535, 0.164, 0.51]], "Ti": [[5.217, 8.989, 5.156], [3.334, 2.559, 0.62]], "Zr": [[5.868, 5.666, 4.974], [2.76, 3.173, 5.305], [0.573, 5.655, 2.095], [0.315, 1.196, 10.78], [4.681, 5.204, 1.92], [3.776, 3.328, 8.645], [9.078, 7.429, 0.721], [1.689, 9.222, 9.776], [0.883, 1.845, 7.562], [1.248, 9.054, 1.927], [2.47, 6.004, 10.579], [1.054, 11.042, 4.703], [7.932, 4.33, 1.795], [0.09, 7.856, 6.929], [5.139, 0.159, 10.564], [10.221, 4.736, 9.669], [6.731, 10.792, 7.122], [10.176, 2.789, 4.033]]}}, "structure_relaxed_by_dft": {"cubic_cell_side_angstrom": 11.11, "positions_angstrom": {"O": [[9.96, 1.315, 1.106], [7.149, 1.526, 6.389], [8.466, 4.357, 8.371], [2.152, 3.52, 7.267], [9.396, 6.536, 10.3], [8.905, 8.44, 3.772], [6.435, 7.73, 4.43], [1.859, 6.916, 6.418], [8.496, 2.963, 3.136], [7.053, 7.056, 0.842], [1.823, 7.199, 9.074], [5.208, 10.047, 3.546], [2.846, 1.463, 4.179], [10.227, 0.755, 4.314], [0.079, 2.785, 9.349], [4.468, 2.046, 10.328], [8.838, 9.408, 0.482], [6.726, 6.245, 9.423], [0.724, 0.083, 8.969], [10.966, 9.953, 3.065], [7.441, 6.459, 6.363], [2.73, 9.127, 7.762], [11.004, 8.861, 8.711], [9.801, 3.988, 5.658], [4.693, 10.587, 6.224], [2.753, 1.491, 8.566], [0.799, 2.222, 5.439], [4.456, 6.484, 0.251], [9.3, 8.924, 6.97], [4.227, 0.664, 1.342], [0.841, 10.283, 0.323], [8.008, 11.05, 2.428], [3.548, 5.454, 8.721], [2.963, 3.945, 10.556], [3.475, 8.519, 5.0], [2.28, 8.1, 0.323], [9.741, 6.831, 5.695], [7.102, 4.16, 5.704], [6.494, 8.864, 6.562], [6.982, 0.92, 11.041], [9.614, 0.295, 9.992], [6.233, 4.357, 0.462], [2.095, 4.931, 4.584], [4.393, 6.455, 6.251], [0.199, 3.853, 2.858], [7.98, 10.426, 8.523], [5.819, 9.351, 10.994], [1.748, 1.848, 0.859], [5.304, 0.224, 8.52], [4.749, 7.872, 8.916], [4.655, 4.061, 4.834], [0.514, 9.402, 5.706], [4.432, 2.381, 6.662], [8.016, 10.279, 5.241], [2.459, 10.337, 3.185], [11.013, 7.592, 1.467], [5.533, 1.57, 3.964], [4.29, 6.356, 3.569], [5.815, 3.599, 8.711], [9.393, 5.662, 2.021], [10.464, 5.767, 7.852], [10.226, 0.714, 7.105], [1.473, 7.32, 3.367], [0.565, 5.293, 11.106], [6.496, 5.112, 3.01], [8.665, 3.942, 10.877], [2.54, 5.549, 1.612], [4.084, 3.335, 2.084], [3.347, 10.434, 9.792], [2.078, 0.328, 6.511]], "Ta": [[3.433, 7.113, 7.804], [5.927, 2.622, 5.496], [7.029, 4.456, 9.795], [8.95, 5.228, 6.692], [2.711, 6.733, 4.631], [5.817, 7.533, 10.593], [9.885, 10.458, 8.297], [8.135, 8.177, 5.552], [4.138, 0.431, 3.191], [3.469, 10.913, 7.764], [9.14, 10.368, 3.695], [8.557, 0.154, 0.534]], "Ti": [[5.16, 9.034, 5.063], [3.365, 2.536, 0.629]], "Zr": [[5.922, 5.741, 4.946], [2.741, 3.197, 5.357], [0.581, 5.663, 2.123], [0.299, 1.177, 10.791], [4.692, 5.187, 1.917], [3.797, 3.276, 8.698], [9.082, 7.442, 0.867], [1.687, 9.241, 9.813], [0.876, 1.824, 7.606], [1.271, 9.059, 1.911], [2.472, 5.991, 10.654], [1.096, 11.054, 4.704], [7.975, 4.298, 1.83], [0.054, 7.834, 6.908], [5.148, 0.118, 10.586], [10.234, 4.811, 9.711], [6.723, 10.829, 7.103], [10.256, 2.812, 4.111]]}}, "run_times": ["melt and quench on the learned potential PET-MAD-S 1.6, 6 runs (98 to 102 atoms): 4,295 to 6,892 s each on 4 vCPUs (AMD EPYC, Intel Xeon).", "r²SCAN+rVV10 relaxation in VASP, 6 runs (98 to 102 atoms): 314 to 1,309 s each on 16 vCPUs (AMD EPYC, Intel Xeon).", "r²SCAN response to a field in VASP, 4 runs (98 to 102 atoms): 1,410 to 4,029 s each on 16 vCPUs (AMD EPYC, Intel Xeon).", "r²SCAN+rVV10 force constants in VASP, 4 runs (98 to 102 atoms): 504 to 865 s each on 16 vCPUs (AMD EPYC, Intel Xeon).", "r²SCAN+rVV10 elastic constants in VASP, 6 runs (98 to 102 atoms): 874 to 1,567 s each on 16 vCPUs (AMD EPYC, Intel Xeon).", "HSE06 levels in VASP, 4 runs (98 to 102 atoms): 197 to 314 s each on 16 vCPUs (AMD EPYC, Intel Xeon).", "r²SCAN optical spectrum in VASP, 4 runs (98 to 102 atoms): 539 to 1,146 s each on 16 vCPUs (AMD EPYC, Intel Xeon)."]}